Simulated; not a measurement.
{"formula": "Ca3Rh4Ga4", "space_group": "I-43m", "property": "optical response and colour of a metal", "method": {"name": "r²SCAN", "program": "dft", "known_error": "In our tests on 21 metals, its reflectance near 633 nm missed the measured one by 4 percentage points in the median, but by 19 to 28 in copper, TiN and AuAl₂, and in an earlier test by 38 in VN."}, "notes": ["The spectrum is that of independent particles, without local fields or spin–orbit coupling. The free electrons' damping isn't calculated, but taken as 0.1 eV. The transitions between bands are smeared by 0.1 eV, and their lifetimes, which would smooth peaks and dips, are left out.", "A reflectance is a flat surface's at normal incidence, and the colour is that of its mirror reflection in daylight. They and ε are means over polarisations. The film is free-standing and has that mean ε, and the sunlight is AM1.5G. The sphere is far smaller than the wavelength, and a value for a range is a mean over photon energy. The dip is the lowest clear local minimum from 390 to 750 nm, and its place is only rough.", "The lowest plasmon is taken as the first energy at which ε₁ rises through zero with an ε₂ under 2, or under 5 if that zero is sharp. The strongest peak of energy loss can lie far higher. Over 8 eV ε₁ often grazes zero, so the plasmon can be many eV wide, and another zero could have counted. Its energy hasn't been tested against measurement."], "values": {"unscreened_plasma_energy_of_free_electrons_eV": 2.0, "lowest_plasmon_eV": 11.65, "interband_onset_eV": null, "reflectance_percent": {"450 nm": 48, "550 nm": 51, "633 nm": 60, "650 nm": 59}, "permittivity_at_633_nm": {"ε1": -6.8, "ε2": 18}, "dip_in_reflectance": {"wavelength_nm": 500, "reflectance_percent": 43}, "interband_ε2": {"0.5 eV": 100, "0.75 eV": 50, "1 eV": 43, "1.25 eV": 28, "1.5 eV": 19, "2 eV": 16, "3 eV": 8.7, "5 eV": 5.9}, "plasmonic_quality_−ε1/ε2_at_633_nm": 0.38, "colour_CIELAB": {"L*": 78, "a*": 8, "b*": 7, "C*": 11}, "sunlight_absorbed_by_an_opaque_piece_percent": 42, "daylight_through_a_10_nm_film_percent": 37, "absorption_of_a_small_sphere_in_water_um2_per_um3": {"400 to 700 nm": 24, "700 to 1350 nm": 6.0}, "mean_interband_ε2_from_800_to_2500_nm": 43}, "structure": {"cell": {"a": 7.592}, "sites": [["Ca", "6b", 0, 0.5, 0.5], ["Rh", "8c", 0.131, 0.131, 0.131], ["Ga", "8c", 0.3116, 0.3116, 0.3116]], "relaxed_in": "r²SCAN", "starting_structure": "a calculated one, made by putting other elements into a structure from the Materials Project or the Crystallography Open Database and relaxing it with the learned potential PET-OMat"}, "ground_state": {"method": "r²SCAN", "program": "dft", "energy_above_hull_meV_per_atom": 31, "magnetic_order": "none"}, "notes_on_the_results": {"notes": ["The mean ε₁ first rises through zero at 0.13 eV, but with an ε₂ of 225 that is too damped to count as a plasmon. The lowest zero that is sharp, or has little loss, is the plasmon at 11.65 eV.", "Up to 8 eV, the mean ε₂ of the transitions between bands has local peaks of 8.3 at 4.2 eV and 5.9 at 5.9 eV. It is already over 1 at 0.3 eV, the lowest energy that is looked at, so no onset is given. A clear window, in which it stays under 1 just above the plasmon, is looked for only where the plasmon lies under 5 eV.", "Between 0.5 and 5 eV, a small sphere of it in water absorbs with its most prominent peak at 3.40 eV, where its cross-section for each volume is 49 μm² per μm³ and ε is −1.1 + 6.4i. By 5 eV that cross-section has risen further, to 73. The sphere's plasmon needs ε₁ near −3.5 and a small ε₂."]}, "run_times": {"this_property": ["r²SCAN single point with independent-particle optics (11 atoms, 7×7×7 k-mesh, 175 bands, k·p interpolation between the k-points): 97 s on 4 vCPUs (AMD EPYC)."]}}